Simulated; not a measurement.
{"formula": "Ca2NiIrSb2", "space_group": "Ibam", "property": "relaxed structure and formation energy", "method": {"name": "r²SCAN", "program": "dft", "known_error": "On magnetic metals in our tests, it missed measured formation enthalpies by 0.08 eV per atom and volumes by 2% on average. Its competing phases and elements may have used any of our builds. Put on one zero, their energies agreed within 0.13 meV per atom in nine of ten, but about one magnetic run in fifty ended in another state."}, "notes": ["A learned potential took the relaxation's first steps, and DFT finished it. No distortion of lower symmetry was looked for, except any that an order of spins or orbitals brings, so the crystal may be unstable against one.", "The values with spin–orbit coupling rest on a further run, with no atom moved and the spins started along c. All the others leave it out.", "The hull is built from a list of measured and predicted phases of these elements, in the same method. Most of those were relaxed by a learned potential and then loosely by DFT, which in a few left the potential's cell as it was.", "In our tests the cohesive energies of 22 transition metals missed by 0.4 eV per atom on average, and a compound carries its elements' errors in proportion.", "The states at the Fermi level are averaged over about 0.1 eV.", "Our list of phases has no other structure of this formula, so none was compared.", "r²SCAN can give a metal moments that are too large, or that the real one lacks, and can choose the wrong order."], "caution": "Some of these results are doubtful; see the notes after them.", "structure": {"cell": {"a": 6.152, "b": 14.169, "c": 6.146}, "sites": [["Ca", "8j", 0.2371, 0.3448, 0], ["Ni", "4a", 0, 0, 0.25], ["Ir", "4b", 0.5, 0, 0.25], ["Sb", "8j", 0.2331, 0.1066, 0]], "relaxed_in": "r²SCAN", "before_relaxation": {"source": "a calculated one from the Alexandria database", "space_group": "Ibam", "cell": {"a": 6.272, "b": 14.171, "c": 6.153}, "sites": [["Ca", "8j", 0.2373, 0.3444, 0], ["Ni", "4a", 0, 0, 0.25], ["Ir", "4b", 0.5, 0, 0.25], ["Sb", "8j", 0.2326, 0.1058, 0]]}}, "values": {"formation_energy_eV_per_atom": -0.678, "energy_above_hull_meV_per_atom": 95, "cohesive_energy_eV_per_atom": 4.18, "band_gap_eV": 0.0, "states_at_fermi_level_per_eV_per_atom": 0.43, "unenhanced_sommerfeld_coefficient_mJ_per_K2_per_mol_of_atoms": 1.01, "density_g_per_cm3": 7.12, "volume_Å3_per_atom": 22.32, "magnetic_order": "antiferromagnetic", "kind_of_order_is_decided_in_this_method": false, "net_moment_μB_per_formula_unit": 0.0, "formation_energy_with_spin_orbit_eV_per_atom": -0.671, "band_gap_with_spin_orbit_eV": 0.0, "states_at_fermi_level_with_spin_orbit_per_eV_per_atom": 0.45, "dimensions_of_bonding": 3, "is_polar": false, "nearest_neighbours_Å": {"Ni–Sb": 2.59, "Ir–Sb": 2.71, "Ca–Ir": 3.05}, "neighbours": {"Ca": "2 Ir at 3.05 Å, 5 Sb at 3.13 to 3.37 Å and 2 Ni at 3.13 Å [1 more Sb at 3.71 Å]", "Ni": "4 Sb at 2.59 Å, 2 Ni at 3.07 Å, 2 Ir at 3.08 Å and 4 Ca at 3.13 Å", "Ir": "4 Sb at 2.71 Å, 4 Ca at 3.05 Å, 2 Ir at 3.07 Å and 2 Ni at 3.08 Å", "Sb": "2 Ni at 2.59 Å, 2 Ir at 2.71 Å and 5 Ca at 3.13 to 3.37 Å [1 more Ca at 3.71 Å]"}, "lowest_mixture_of_other_formulas": [{"formula": "Ca4Sb3", "space_group": "Pbam", "share_of_atoms": 0.424, "formation_energy_eV_per_atom": -1.208, "structure_is_by_analogy": true}, {"formula": "Ca4Ir7Sb6", "space_group": "Im-3m", "share_of_atoms": 0.386, "formation_energy_eV_per_atom": -0.648, "structure_is_by_analogy": true}, {"formula": "Ni", "share_of_atoms": 0.167}, {"formula": "IrSb2", "space_group": "P2_1/c", "share_of_atoms": 0.023, "formation_energy_eV_per_atom": -0.434, "structure_is_from": "the Materials Project"}], "energy_above_that_mixture_meV_per_atom": 95}, "notes_on_the_results": {"notes": ["The formation energy is relative to fcc Ca, ferromagnetic fcc Ni, fcc Ir and rhombohedral Sb.", "The magnetic order is undecided, since the lowest states are too close to rank with confidence."]}, "run_times": {"relaxation_and_ground_state": ["The learned potential PET-OMat, first guess at the structure, which DFT may not use (12 atoms): 9 s on 4 vCPUs (Intel Xeon).", "r²SCAN single point, 8 runs (12 atoms): from 23 s (128 k-points, light settings) to 60 s (128 k-points, spin-polarised, light settings) on 4 vCPUs (Intel Xeon), summing to 6.0 min.", "r²SCAN single point, 13 runs (spin-polarised): from 15 s to 54 s (both of those: 24 atoms, 64 k-points, light settings) on 16 vCPUs, summing to 7.1 min.", "r²SCAN relaxation (12 atoms, 147 k-points, spin-polarised, 6 steps): 28 s on 16 vCPUs (Intel Xeon).", "r²SCAN single point with band energies (24 atoms, 160 k-points, bands at 102 k-points, spin-polarised): 73 s on 16 vCPUs (AMD EPYC).", "r²SCAN single point with density of states (24 atoms, 36 k-points, 288-point k-mesh for the density of states, spin-polarised): 87 s on 16 vCPUs (Intel Xeon).", "r²SCAN+SOC single point with density of states (24 atoms, 36 k-points, 288-point k-mesh for the density of states): 8.0 min on 16 vCPUs (Intel Xeon).", "Together these used 5.3 vCPU-hours."]}}